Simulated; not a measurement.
{"formula": "C15H16O4S", "space_group": "P-1", "property": "band gap", "method": {"name": "HSE06, without phonons or spin–orbit coupling, but for the values that name the coupling", "program": "dft", "known_error": "In our tests on crystals of molecules or rare-gas atoms, HSE06's gap was 2 to 4.6 eV narrower than our G₀W₀'s and 3.8 narrower than one measured band gap, though 0.3 above one edge of absorption."}, "notes": ["Coordinates of k are in the reciprocal axes of the conventional cell."], "structure": {"cell": {"a": 7.684, "b": 8.634, "c": 10.664, "alpha": 94.23, "beta": 96.93, "gamma": 108.01}, "sites": [["C", "2i", 0.0221, 0.2777, 0.0789], ["C", "2i", 0.0553, 0.5964, 0.7343], ["C", "2i", 0.0601, 0.3341, 0.2086], ["C", "2i", 0.1365, 0.7091, 0.9928], ["C", "2i", 0.1334, -0.0132, 0.3534], ["C", "2i", 0.1513, 0.2089, 0.017], ["C", "2i", 0.2105, 0.5823, 0.8087], ["C", "2i", 0.231, 0.8988, 0.4383], ["C", "2i", 0.2534, 0.6394, 0.9379], ["C", "2i", 0.2585, 0.7549, 0.3904], ["C", "2i", 0.2964, 0.961, 0.5655], ["C", "2i", 0.3464, 0.6715, 0.4688], ["C", "2i", 0.3866, 0.8796, 0.6451], ["C", "2i", 0.408, 0.7334, 0.595], ["C", "2i", 0.403, 0.0607, 0.826], ["H", "2i", 0.0248, 0.5523, 0.6338], ["H", "2i", -0.0012, 0.9028, 0.3077], ["H", "2i", 0.0767, 0.1177, -0.0636], ["H", "2i", 0.111, 0.0901, 0.4064], ["H", "2i", 0.1681, 0.7536, 0.0935], ["H", "2i", 0.2554, 0.3066, 0.9814], ["H", "2i", 0.1824, 0.3241, 0.2651], ["H", "2i", 0.2084, 0.7055, 0.2916], ["H", "2i", 0.214, 0.0331, 0.2784], ["H", "2i", 0.2264, 0.1535, 0.084], ["H", "2i", 0.2524, 0.0292, 0.8111], ["H", "2i", 0.279, 0.0751, 0.6012], ["H", "2i", 0.3654, 0.5576, 0.434], ["H", "2i", 0.3743, 0.627, 0.9942], ["H", "2i", 0.4648, 0.1755, 0.7877], ["H", "2i", 0.4535, 0.0735, 0.9273], ["O", "2i", 0.2527, 0.3773, 0.6329], ["O", "2i", 0.4554, 0.9304, 0.7693], ["O", "2i", 0.4842, 0.4598, 0.83], ["O", "2i", 0.4941, 0.6511, 0.678], ["S", "2i", 0.3586, 0.4985, 0.7363]], "relaxed_in": "r²SCAN+rVV10", "starting_structure": "a measured one from the Crystallography Open Database"}, "values": {"band_gap_eV": 4.05, "gap_type": "direct", "valence_top_at": "zone-boundary point k = (0.5, 0, −0.5)", "conduction_bottom_at": "zone-boundary point k = (0.5, 0, −0.5)", "least_direct_gap_eV": 4.05, "band_gap_with_spin_orbit_eV": 4.05}, "ground_state": {"method": "r²SCAN+rVV10", "program": "dft", "energy_above_hull_meV_per_atom": 205, "band_gap_eV": 3.25, "magnetic_order": "none"}, "notes_on_the_results": {"notes": ["The conduction bands are as low at a point near k = (0.33, 0.08, 0.33), to within 0.01 eV.", "Spin–orbit coupling doesn't change the gap in r²SCAN on this structure, and so is taken not to change HSE06's.", "The remaining notes are on the crystal's structure and ground state.", "Its volume ends 9% smaller than in the measured structure from which it began. The calculation leaves out thermal and zero-point expansion."]}, "run_times": {"this_property": ["HSE06 single point with band energies (72 atoms, 12 k-points, bands at 7 k-points): 51 s on 32 vCPUs (Intel Xeon).", "r²SCAN single point, 2 runs (72 atoms): 9 s (18 k-points) and 18 s (60 k-points) on 16 vCPUs (AMD EPYC).", "r²SCAN single point with band energies, 3 runs (72 atoms, 18 k-points): from 11 s (bands at 38 k-points) to 26 s (bands at 78 k-points) on 16 vCPUs (AMD EPYC), summing to 50 s.", "r²SCAN+SOC single point with band energies (72 atoms, 18 k-points, with a search for the band edges over many further k-points): 32 s on 16 vCPUs (AMD EPYC).", "Together these used 56 vCPU-minutes.", "Of these, the runs added for a study of the band edges with spin–orbit coupling (methods run: r²SCAN, r²SCAN+SOC) used 29 vCPU-minutes.", "A calculation may also rest on runs that weren't added for it."]}}